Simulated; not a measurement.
{"material": "amorphous Al₀.₉Hf₀.₁O₁.₅₅ on GaN", "family": "amorphous insulators on GaN and silicon carbide", "design": {"channel": "GaN", "host": "Al", "guest": "Hf", "share": 0.1, "nitrogen": 0}, "what": "one cell of amorphous Al₀.₉Hf₀.₁O₁.₅₅", "formula": "Al42Hf5O73", "method": "Quenched from the melt with the learned potential PET-MAD, which also gave the vibrations, and relaxed with its cell in r²SCAN (our DFT code). The gap with vibrations is from one snapshot, so its difference from the gap at rest is noisy. A gap is at Γ. It passes over one filled level for every 20 anions, and up to as many empty ones that are spread over fewer than ten atoms. Our DFT code is version 0.2.0, and VASP is version 6.6.1, in our patched build r10. PET-MAD gives forces in two ways, as the gradient of its energy and by a quicker direct prediction, which needn't agree with it. This cell was quenched with the gradient, and the glasses in the method's own check against measurements with the direct forces. The optical permittivity is from r²SCAN in VASP.", "check_against_measurements": {"summary": "Barriers for holes were compared with 18 photoemission values from three groups, mostly of simple oxides on GaN. A change of insulator within one group's values was 0.63 eV off, against 1.03 eV for predicting no change, but among the metal oxides alone it was hardly better than predicting no change. Barriers for electrons failed the same check (1.6 eV off, no better than no change), and oxynitrides, the interface's own dipole and the other properties are unchecked.", "properties": {"barrier for holes": {"bar": "missed, with an error in a change of 0.63 eV, where 0.5 was allowed and predicting no change gives 1.03", "least_change_taken_as_resolved": "0.65 eV"}}, "failed": {"barrier for electrons": "an error in a change of 1.63 eV, against a bar of 0.50 and 1.60 for predicting no change"}}, "known_limit": "Against 12 measured cases on GaN and SiC, ten of this method's conduction edges were within about 0.8 eV, as often high as low. MgO's was about 3 eV too low, and that of an oxide of Al and Ti 1.5 eV too high. So a change in the barrier for electrons between insulators was no better than predicting none.", "caveats": ["By our own rule, a cell is partly crystallised if its cations' strongest Bragg peak is over half a perfect crystal's. Glassy ones have 0.15 to 0.4 of it, and some lie between.", "The hybrid's gaps of these glasses can miss those of real films by about 2 eV either way. Silica's is 9.9 eV against a measured 8.9 (Afanas'ev and Stesmans, 2000), and MgO's barriers on GaN are 2.3 eV for holes and 0.1 for electrons, against a measured 1.2 and 2.8 (Supardan and colleagues, 2019)."], "quench_ps": 13.8, "partly_crystallised": false, "density_g_cm3": 3.778, "optical_permittivity_zz": 2.839, "gap_ev": {"r2scan": 4.468, "hse06": 5.548, "dielectric_dependent_pbe0": 7.306, "dielectric_dependent_pbe0_with_vibrations": 7.082}, "cations": {"Al": {"anions_around": 4.643, "median_bond_angstrom": 1.814}, "Hf": {"anions_around": 6.0, "median_bond_angstrom": 2.095}}, "largest_force_left_ev_angstrom": 0.03, "structure_from_learned_potential": {"lattice_angstrom": [[11.252, 0.0, 0.0], [0.0, 11.252, 0.0], [0.0, 0.0, 11.252]], "sites_fractional": [["O", 0.6836, 0.7513, 0.5602], ["O", 0.6959, 0.6249, 0.3364], ["O", 0.7918, 0.0239, 0.7231], ["O", 0.537, 0.7798, 0.9296], ["O", 0.7292, 0.7369, 0.088], ["O", 0.884, 0.6071, 0.2112], ["O", 0.2987, 0.7966, 0.1056], ["Al", 0.0961, 0.1277, 0.059], ["O", 0.4011, 0.5768, 0.9779], ["O", 0.6576, 0.2975, 0.9969], ["O", 0.6339, 0.5178, 0.5584], ["O", 0.6777, 0.9987, 0.3272], ["O", 0.8429, 0.4006, 0.5884], ["O", 0.4602, 0.846, 0.692], ["Al", 0.201, 0.9212, 0.52], ["O", 0.8703, 0.612, 0.6805], ["Al", 0.6645, 0.8752, 0.4506], ["Al", 0.8429, 0.6832, 0.3471], ["Hf", 0.8571, 0.2479, 0.4932], ["Hf", 0.3337, 0.9791, 0.0588], ["O", 0.2178, 0.4571, 0.8711], ["Al", 0.8347, 0.9822, 0.3444], ["Al", 0.5106, 0.2471, 0.0089], ["Al", 0.7054, 0.3512, 0.1392], ["Al", 0.875, 0.034, 0.8686], ["Hf", 0.2411, 0.2843, 0.9243], ["Al", 0.0067, 0.3507, 0.1062], ["O", 0.9762, 0.4124, 0.8121], ["O", 0.9566, 0.1936, 0.6527], ["Al", 0.1031, 0.1819, 0.5853], ["Al", 0.3135, 0.68, 0.4714], ["Al", 0.8604, 0.5232, 0.8103], ["O", 0.2408, 0.3429, 0.3436], ["O", 0.0427, 0.2761, 0.4659], ["Hf", 0.2197, 0.4176, 0.5412], ["Hf", 0.5486, 0.0932, 0.2421], ["Al", 0.9324, 0.001, 0.6295], ["O", 0.3287, 0.4819, 0.6656], ["O", 0.4508, 0.9364, 0.2041], ["O", 0.5484, 0.7921, 0.3891], ["Al", 0.7322, 0.2794, 0.8652], ["O", 0.4492, 0.6122, 0.5046], ["Al", 0.9368, 0.5212, 0.57], ["O", 0.0353, 0.2112, 0.1847], ["O", 0.3246, 0.745, 0.331], ["Al", 0.6897, 0.3904, 0.6331], ["O", 0.0667, 0.4912, 0.057], ["O", 0.4164, 0.2681, 0.8788], ["O", 0.1751, 0.01, 0.1428], ["Al", 0.4568, 0.7895, 0.262], ["Al", 0.9894, 0.2557, 0.8007], ["O", 0.0079, 0.0048, 0.7825], ["Al", 0.1565, 0.0473, 0.7986], ["Al", 0.2019, 0.775, 0.2359], ["O", 0.0871, 0.0264, 0.5564], ["O", 0.2225, 0.5576, 0.4299], ["O", 0.2457, 0.9641, 0.7047], ["O", 0.0091, 0.7916, 0.0912], ["Al", 0.9243, 0.917, 0.0782], ["O", 0.2548, 0.2325, 0.5505], ["O", 0.9793, 0.0411, 0.0028], ["Al", 0.6636, 0.0955, 0.6615], ["Al", 0.1007, 0.2671, 0.3195], ["O", 0.1686, 0.1219, 0.3497], ["O", 0.4108, 0.191, 0.3124], ["O", 0.4759, 0.1059, 0.0657], ["O", 0.7386, 0.4203, 0.7939], ["Al", 0.3053, 0.1473, 0.4243], ["Al", 0.3452, 0.5532, 0.8217], ["O", 0.9415, 0.9829, 0.2323], ["O", 0.652, 0.2242, 0.212], ["O", 0.506, 0.6687, 0.1758], ["O", 0.8573, 0.3872, 0.1325], ["O", 0.4565, 0.3517, 0.1079], ["Al", 0.3419, 0.323, 0.215], ["O", 0.9205, 0.5721, 0.4246], ["O", 0.1451, 0.8782, 0.3543], ["Al", 0.6969, 0.8033, 0.9553], ["O", 0.7996, 0.9259, 0.9682], ["Al", 0.4935, 0.2386, 0.7452], ["O", 0.1254, 0.6422, 0.2183], ["O", 0.2486, 0.2608, 0.0985], ["Al", 0.6032, 0.647, 0.4665], ["O", 0.0788, 0.4752, 0.6097], ["O", 0.6997, 0.2308, 0.5826], ["O", 0.813, 0.8313, 0.3803], ["Al", 0.4559, 0.9766, 0.5979], ["O", 0.493, 0.6032, 0.7565], ["Al", 0.0679, 0.5037, 0.9023], ["O", 0.8248, 0.3444, 0.3537], ["O", 0.1463, 0.2083, 0.7601], ["Al", 0.1908, 0.5115, 0.279], ["O", 0.3425, 0.8924, 0.909], ["Al", 0.3775, 0.7395, 0.9705], ["O", 0.8612, 0.1969, 0.8729], ["O", 0.3297, 0.488, 0.2083], ["O", 0.3419, 0.0022, 0.4858], ["O", 0.6302, 0.1834, 0.7997], ["O", 0.9119, 0.8485, 0.6133], ["O", 0.9456, 0.6076, 0.9169], ["O", 0.4757, 0.1121, 0.6653], ["Al", 0.8044, 0.7558, 0.6642], ["Al", 0.5553, 0.7456, 0.7734], ["Al", 0.4592, 0.5188, 0.1164], ["Al", 0.8986, 0.4638, 0.2892], ["O", 0.7133, 0.7588, 0.798], ["Al", 0.3088, 0.8288, 0.7447], ["O", 0.0515, 0.4182, 0.2662], ["O", 0.2175, 0.0926, 0.9403], ["Al", 0.4865, 0.5135, 0.6268], ["O", 0.0596, 0.2689, 0.9681], ["O", 0.61, 0.9821, 0.5544], ["O", 0.53, 0.3674, 0.6725], ["Al", 0.6629, 0.6347, 0.1801], ["Al", 0.0001, 0.6373, 0.1039], ["O", 0.2861, 0.6989, 0.8303], ["O", 0.2558, 0.7815, 0.5768], ["Al", 0.0957, 0.0044, 0.2782], ["O", 0.8692, 0.0637, 0.472], ["O", 0.6274, 0.4889, 0.1397]]}, "structure_after_r2scan": {"lattice_angstrom": [[11.308, -0.021, -0.379], [-0.021, 11.311, -0.121], [-0.379, -0.121, 10.988]], "sites_fractional": [["O", 0.6866, 0.7513, 0.5569], ["O", 0.6966, 0.6238, 0.3335], ["O", 0.7916, 0.0285, 0.7186], ["O", 0.5412, 0.7812, 0.9307], ["O", 0.7269, 0.7298, 0.0932], ["O", 0.8946, 0.611, 0.2085], ["O", 0.3017, 0.7938, 0.1047], ["Al", 0.1068, 0.1328, 0.0651], ["O", 0.4043, 0.5749, 0.9747], ["O", 0.662, 0.2986, 0.0024], ["O", 0.6303, 0.5158, 0.5534], ["O", 0.6791, 0.9983, 0.3135], ["O", 0.8385, 0.4037, 0.5791], ["O", 0.4619, 0.8491, 0.6909], ["Al", 0.1949, 0.9219, 0.5273], ["O", 0.8719, 0.614, 0.6879], ["Al", 0.6664, 0.8705, 0.4436], ["Al", 0.8427, 0.6835, 0.3425], ["Hf", 0.852, 0.2531, 0.4823], ["Hf", 0.3284, 0.976, 0.0601], ["O", 0.2278, 0.4496, 0.8733], ["Al", 0.8339, 0.979, 0.339], ["Al", 0.5223, 0.2406, 0.0273], ["Al", 0.7121, 0.3523, 0.1598], ["Al", 0.8788, 0.0387, 0.8693], ["Hf", 0.2639, 0.2839, 0.9445], ["Al", 0.0039, 0.3478, 0.099], ["O", 0.979, 0.4137, 0.8134], ["O", 0.9529, 0.2013, 0.648], ["Al", 0.1005, 0.185, 0.5882], ["Al", 0.3096, 0.6829, 0.47], ["Al", 0.8666, 0.5244, 0.8172], ["O", 0.2389, 0.3464, 0.3502], ["O", 0.0374, 0.2806, 0.4636], ["Hf", 0.2107, 0.4187, 0.5413], ["Hf", 0.5386, 0.0915, 0.2523], ["Al", 0.9289, 0.005, 0.6267], ["O", 0.3327, 0.481, 0.6633], ["O", 0.4405, 0.9403, 0.2166], ["O", 0.5467, 0.7876, 0.3799], ["Al", 0.738, 0.2853, 0.8729], ["O", 0.4483, 0.6175, 0.5027], ["Al", 0.9351, 0.524, 0.5749], ["O", 0.0259, 0.2121, 0.182], ["O", 0.3137, 0.7499, 0.3297], ["Al", 0.6882, 0.3892, 0.6289], ["O", 0.0791, 0.4798, 0.0617], ["O", 0.4233, 0.249, 0.8762], ["O", 0.1748, 0.0037, 0.1501], ["Al", 0.4387, 0.7873, 0.2553], ["Al", 0.9948, 0.2556, 0.8047], ["O", 0.0078, 0.0159, 0.7821], ["Al", 0.158, 0.0513, 0.7969], ["Al", 0.185, 0.7808, 0.2252], ["O", 0.0806, 0.0301, 0.5542], ["O", 0.2185, 0.5586, 0.4332], ["O", 0.239, 0.9615, 0.7045], ["O", 0.03, 0.7958, 0.1076], ["Al", 0.9387, 0.9188, 0.0792], ["O", 0.2525, 0.2352, 0.5586], ["O", 0.9883, 0.0408, 0.0041], ["Al", 0.6645, 0.1019, 0.6511], ["Al", 0.0995, 0.2683, 0.3193], ["O", 0.1671, 0.1269, 0.3547], ["O", 0.409, 0.1937, 0.3285], ["O", 0.4708, 0.0994, 0.0704], ["O", 0.7447, 0.4226, 0.7954], ["Al", 0.306, 0.1468, 0.4377], ["Al", 0.3488, 0.5513, 0.8169], ["O", 0.9408, 0.9852, 0.2332], ["O", 0.6149, 0.2352, 0.2002], ["O", 0.4955, 0.6681, 0.1697], ["O", 0.8575, 0.3942, 0.1169], ["O", 0.4209, 0.3456, 0.0818], ["Al", 0.3403, 0.317, 0.2276], ["O", 0.918, 0.5715, 0.4257], ["O", 0.1366, 0.8777, 0.3599], ["Al", 0.7007, 0.8031, 0.9602], ["O", 0.8086, 0.9217, 0.9705], ["Al", 0.4962, 0.238, 0.7413], ["O", 0.1337, 0.6359, 0.2125], ["O", 0.2395, 0.2401, 0.1206], ["Al", 0.6008, 0.6459, 0.4612], ["O", 0.0785, 0.4811, 0.6163], ["O", 0.698, 0.2327, 0.5656], ["O", 0.8122, 0.8313, 0.3765], ["Al", 0.462, 0.972, 0.5907], ["O", 0.4979, 0.603, 0.7567], ["Al", 0.0828, 0.4968, 0.9059], ["O", 0.8066, 0.35, 0.326], ["O", 0.1487, 0.2085, 0.7596], ["Al", 0.1939, 0.5076, 0.2779], ["O", 0.3462, 0.89, 0.908], ["Al", 0.3854, 0.7377, 0.9711], ["O", 0.8668, 0.2019, 0.8773], ["O", 0.3375, 0.4803, 0.2201], ["O", 0.3348, 0.9986, 0.4882], ["O", 0.6404, 0.1914, 0.7897], ["O", 0.91, 0.8511, 0.6193], ["O", 0.9616, 0.6084, 0.929], ["O", 0.484, 0.1134, 0.6498], ["Al", 0.8065, 0.7579, 0.6694], ["Al", 0.5563, 0.7457, 0.7724], ["Al", 0.4506, 0.5115, 0.1159], ["Al", 0.9025, 0.4687, 0.2832], ["O", 0.7147, 0.7594, 0.8003], ["Al", 0.3102, 0.8292, 0.7428], ["O", 0.05, 0.4186, 0.2707], ["O", 0.2224, 0.0925, 0.9454], ["Al", 0.4874, 0.5132, 0.6226], ["O", 0.0722, 0.2673, 0.9659], ["O", 0.6096, 0.9815, 0.541], ["O", 0.5306, 0.366, 0.6665], ["Al", 0.6487, 0.6332, 0.1765], ["Al", 0.0057, 0.6349, 0.1003], ["O", 0.2919, 0.6968, 0.8236], ["O", 0.2534, 0.7811, 0.5782], ["Al", 0.0958, 0.0051, 0.2842], ["O", 0.8626, 0.0678, 0.4693], ["O", 0.6137, 0.4814, 0.1466]]}, "run_times": ["r²SCAN and HSE06 on the channel's crystal in our DFT code (4 atoms): 11 s on 16 vCPUs (Intel Xeon).", "melt and quench of the insulator on the channel with PET-MAD, 10 runs (302 atoms): 782 to 4,257 s each on 16 vCPUs (AMD EPYC, Intel Xeon).", "r²SCAN relaxation of the stack in our DFT code, 10 runs (392 atoms): 305 to 552 s each on 16 vCPUs (AMD EPYC, Intel Xeon).", "melt, quench and vibrations of the glass with PET-MAD, on its energy's gradient, 6 runs (120 atoms): 5,559 to 5,728 s each on 4 vCPUs (AMD EPYC).", "r²SCAN relaxation of the glass in our DFT code, 6 runs (120 atoms): 136 to 316 s each on 16 vCPUs (AMD EPYC, Intel Xeon).", "levels of the glass in our DFT code, once with HSE06 and twice with dielectric-dependent PBE0, 6 runs (120 atoms): 265 to 451 s each on 16 vCPUs (AMD EPYC, Intel Xeon)."]}